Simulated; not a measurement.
{"formula": "RbBeScSe3", "space_group": "Cmcm", "property": "effective masses", "method": {"name": "r²SCAN+rVV10 without spin–orbit coupling or phonons, as the bare bands' conductivity masses, averaged over each edge's carriers at 300 K", "program": "The DFT code and BoltzTraP2 26.3.1", "known_error": "In our tests against HSE06 with spin–orbit coupling, r²SCAN's mean masses were 8% off for the electrons of 12 semiconductors and 13% off for the holes of nine, which were mostly too light."}, "notes": ["A carrier's mass is the harmonic mean over directions.", "The distance to the next band is the least at one k-point, among the states within 0.1 eV of the edge.", "Coordinates of k are in the reciprocal axes of the conventional cell.", "The remaining notes are on the crystal's structure and ground state.", "The gap in r²SCAN+rVV10 is typically 20 to 30% too narrow, by our tests."], "values": {"electron_mass_mₑ": 0.79, "electron_masses_by_direction_mₑ": {"along a": 0.36, "along c": 1.4, "along b": 3.5}, "electron_density_of_states_mass_mₑ": 1.2, "effective_density_of_conduction_states_at_300_K_per_cm3": 3.4e+19, "conduction_bottom_at": "zone-boundary point k = (0, 1, 0)", "distance_to_the_next_conduction_band_eV": 0.15, "hole_mass_mₑ": 0.53, "hole_masses_by_direction_mₑ": {"along a": 0.21, "along c": 1.6, "along b": 4.8}, "hole_density_of_states_mass_mₑ": 1.0, "effective_density_of_valence_states_at_300_K_per_cm3": 2.6e+19, "valence_top_at": "Γ", "distance_to_the_next_valence_band_eV": 0.17}, "structure": {"cell": {"a": 3.849, "b": 15.034, "c": 10.27}, "sites": [["Rb", "4c", 0, 0.26, 0.25], ["Be", "4c", 0, 0.5389, 0.25], ["Sc", "4a", 0, 0, 0], ["Se", "4c", 0, 0.9475, 0.25], ["Se", "8f", 0, 0.3829, 0.5662]], "relaxed_in": "r²SCAN+rVV10", "starting_structure": "a calculated one from the Open Quantum Materials Database"}, "ground_state": {"method": "r²SCAN+rVV10", "program": "dft", "energy_above_hull_meV_per_atom": 0, "magnetic_order": "none"}, "run_times": {"this_property": ["r²SCAN+rVV10 single point with band energies, 6 runs (12 atoms, 48 k-points): from 5 s (bands at 48 k-points) to 18 s (bands at 320 k-points) on 16 vCPUs (AMD EPYC), summing to 83 s.", "BoltzTraP2, band interpolation and Boltzmann transport (12 atoms, 6 bands, 718 irreducible k-points): 15 s on 4 vCPUs (AMD EPYC).", "Together these used 23 vCPU-minutes."]}}